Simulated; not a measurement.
{"formula": "Ti6VTe2", "space_group": "P-62m", "property": "plasma frequency and Fermi velocity", "method": {"name": "r²SCAN", "program": "The DFT code and BoltzTraP2 26.3.1", "known_error": "In our tests on 28 metals, its plasma frequencies missed the measured ones by 13% in the median and were mostly too high, most of all in the magnets Fe and FeSn, at 1.7 and 2.6 times the measured."}, "notes": ["BoltzTraP2 interpolated the bands from 120 irreducible k-points. The sums over the Fermi surface are at 300 K, without spin–orbit coupling. The plasma frequency is Drude's, unscreened. All electrons are taken to have one mean free path λ, which isn't calculated. Correlations that make electrons heavier are left out.", "These are the figures of the magnetic order that is given, and can change much with that order.", "The remaining notes are on the crystal's structure and ground state.", "r²SCAN can give a metal moments that are too large, or that the real one lacks, and can choose the wrong order."], "caution": "The crystal's structure or ground state is in some doubt; see the notes after the results.", "structure": {"cell": {"a": 7.273, "c": 3.535}, "sites": [["Ti", "3f", 0.3953, 0, 0], ["Ti", "3g", 0.7548, 0, 0.5], ["V", "1a", 0, 0, 0], ["Te", "2d", "1/3", "2/3", 0.5]], "relaxed_in": "r²SCAN", "starting_structure": "a calculated one from the Alexandria database"}, "values": {"plasma_frequency_eV": 1.64, "rms_fermi_velocity_1e5_m_per_s": 1.83, "resistivity_times_mean_free_path_1e-16_ohm_m2": 37.1, "lowest_plasma_frequency_eV": 1.31, "highest_plasma_frequency_eV": 2.14, "resistivity_times_mean_free_path_along_best_axis_1e-16_ohm_m2": 21.5, "resistivity_times_mean_free_path_along_worst_axis_1e-16_ohm_m2": 58.3, "spin_polarisation_of_current_percent": 76}, "ground_state": {"method": "r²SCAN", "program": "dft", "energy_above_hull_meV_per_atom": 67, "magnetic_order": "ferromagnetic", "kind_of_order_is_decided_in_this_method": false}, "notes_on_the_results": {"notes": ["The plasma frequency is 1.31 eV in the ab plane and 2.14 along c, with a root mean square of 1.64.", "The resistivity times λ is 58.3 × 10⁻¹⁶ Ω m² in the ab plane and 21.5 along c, with a harmonic mean of 37.1.", "The mean plasma frequency is 1.53 eV for the majority spin and 0.57 eV for the minority spin, which add in squares. In these sums the two spins have 0.42 and 0.13 states per eV and atom, with root-mean-square velocities of 1.96 and 1.31 × 10⁵ m/s. With one relaxation time, the current's spin polarisation is 76%, in favour of the majority spin.", "The remaining notes are on the crystal's structure and ground state.", "The magnetic order is undecided, since the lowest states are too close to rank with confidence."]}, "run_times": {"this_property": ["r²SCAN single point with band energies, 3 runs (9 atoms, 1,024 k-points, spin-polarised): from 30 s (bands at 320 k-points) to 47 s (bands at 120 k-points) on 16 vCPUs, summing to 1.9 min.", "BoltzTraP2, band interpolation and Boltzmann transport, 2 runs (9 atoms, 18 bands): 5 s (120 irreducible k-points) and 6 s (56 irreducible k-points) on 4 vCPUs.", "Together these used 32 vCPU-minutes."]}}